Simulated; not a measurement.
{"material": "monolayer h-BN on Sc(0001)", "family": "monolayer boron nitride on conductors", "design": {"channel": "h-BN", "contact": "Sc", "face": null}, "system": "monolayer h-BN on Sc(0001)", "channel": "h-BN", "contact": "Sc", "contact_structure": "hcp", "contact_face": "(0001)", "method": "One unstrained sheet on a slab of the contact, relaxed in r²SCAN+rVV10 by our DFT code, with 0.1 eV of Gaussian smearing, from a structure that the learned potential PET-MAD had chosen and relaxed. The free sheet's HSE06 band edges, with spin–orbit shifts from r²SCAN in VASP, are placed by the electrostatic potential at the sheet's innermost atoms. The values are the cells' weighted mean.", "check_against_measurements": {"summary": "Against published spectra on nine clean conductors (graphite, and faces of Cu, Ni, Pt, Ir, Rh and Ru, such as those of Fernandez et al.), the hole barriers were all too low, by 0.49 eV on average. The change from one contact to another was 0.40 eV off (root mean square), against 0.93 for predicting no change, or 0.39 against 0.52 without Ni. Rh counts at the upper of its two bands, and Ru at an upper band that was read by eye from a figure of Brugger et al. (2008). With the value that they state, the change is 1.14 eV off, against 1.44. A tenth measured contact gave no result. The other properties, the metallic compounds and the layered conductors but graphite weren't compared. These figures are from single relaxations, with no second start close to the contact.", "properties": {"hole barrier": {"bar": "missed, with an error in a change of 1.14 eV if Ru counts at its source's own value, against a bar of 0.40 and 1.44 for predicting no change, though the least resolved change rests on the 0.40 eV that its upper band gives", "least_change_taken_as_resolved": "0.4 eV"}}}, "known_limit": "A grown sheet's large moiré, with its tightly and loosely bound regions, isn't represented. Free h-BN's calculated conduction edge lies at Γ and near the vacuum level, so it is probably a diffuse state outside the sheet, which a contact would move. It was shifted rigidly all the same. The barrier to the sheet's own band at K is about 0.5 eV higher.", "limits": "This is an ideal, clean and static contact to an undoped sheet, unlike a metal that is evaporated straight onto one. The free sheet's edges are moved rigidly, which leaves out the contact's screening of the gap and the mixing of their states. Barriers read from transistors can be far lower. Only pure Fe, Co and Ni have spin, and no charge density wave is looked for, though a contact's free top layer can relax into one. The sheet can shift one thin slab's work function by up to about 0.3 eV.", "caution": "Some of these results are doubtful; see the notes after them.", "definitions": "The electron barrier is the sheet's conduction edge less the Fermi level, and the hole barrier the Fermi level less its valence edge. The spacing is between the two facing planes of atoms. The work of separation parts the two without letting either relax.", "free_sheet": {"structure": "honeycomb", "lattice_A": [2.499, 2.499], "ionisation_energy_eV": 6.576, "electron_affinity_eV": 0.955}, "values": {"electron_barrier_eV": 1.583, "hole_barrier_eV": 4.037, "work_function_of_slab_underside_eV": 3.676, "vacuum_level_change_on_adding_sheet_eV": -0.779, "rigid_work_of_separation_J_per_m2": 1.622, "spacing_between_outer_planes_A": 2.262}, "cells": [{"contact_thickness": "4 planes", "contact_strains": [-0.0039, -0.0039], "area_A2": 37.87, "weight": 0.5, "values": {"electron_barrier_eV": 1.59, "hole_barrier_eV": 4.03, "work_function_of_slab_underside_eV": 3.658, "vacuum_level_change_on_adding_sheet_eV": -0.756, "rigid_work_of_separation_J_per_m2": 1.622, "spacing_between_outer_planes_A": 2.263}, "largest_force_eV_per_A": 0.058, "structure_from_learned_potential": {"cell_A": [[-1.25, 6.494, 0.0], [-4.999, -4.329, 0.0], [0.0, 0.0, 25.775]], "symbols": ["B", "N", "B", "N", "B", "N", "B", "N", "B", "N", "B", "N", "B", "N", "Sc", "Sc", "Sc", "Sc", "Sc", "Sc", "Sc", "Sc", "Sc", "Sc", "Sc", "Sc", "Sc", "Sc", "Sc", "Sc"], "positions_A": [[-6.396, 0.091, 18.764], [-6.396, 1.535, 18.759], [-7.646, 2.256, 18.765], [-7.646, 3.699, 18.756], [-5.146, 2.255, 18.767], [-5.146, 3.698, 18.772], [-6.396, 4.419, 18.768], [-6.396, 5.862, 18.76], [-2.647, 2.256, 18.765], [-2.646, 3.699, 18.766], [-3.897, 4.42, 18.775], [-3.897, 5.864, 18.768], [-5.147, 6.584, 18.766], [-5.146, 8.028, 18.759], [-0.626, 3.251, 14.624], [-3.126, 1.083, 14.623], [0.001, 0.002, 14.625], [-2.497, -2.163, 14.631], [-4.374, -2.525, 12.161], [-1.875, -0.361, 12.161], [-4.999, 0.722, 12.161], [-2.499, 2.886, 12.161], [-0.625, 3.247, 9.532], [-3.124, 1.082, 9.532], [0.0, 0.0, 9.532], [-2.499, -2.165, 9.532], [-4.374, -2.525, 7.0], [-1.875, -0.361, 7.0], [-4.999, 0.722, 7.0], [-2.499, 2.886, 7.0]]}, "structure_after_dft": {"cell_A": [[-1.25, 6.494, 0.0], [-4.999, -4.329, 0.0], [0.0, 0.0, 25.775]], "symbols": ["B", "N", "B", "N", "B", "N", "B", "N", "B", "N", "B", "N", "B", "N", "Sc", "Sc", "Sc", "Sc", "Sc", "Sc", "Sc", "Sc", "Sc", "Sc", "Sc", "Sc", "Sc", "Sc", "Sc", "Sc"], "positions_A": [[-6.873, 0.361, 16.569], [-6.833, 1.818, 16.931], [-8.092, 2.513, 16.755], [-8.12, 3.973, 16.819], [-5.611, 2.525, 17.094], [-5.623, 3.969, 17.204], [-6.88, 4.68, 17.095], [-6.88, 6.092, 16.93], [-3.128, 2.559, 16.754], [-3.156, 3.996, 16.934], [-4.378, 4.702, 17.095], [-4.371, 6.13, 16.825], [-5.648, 6.835, 16.762], [-5.627, 8.298, 16.818], [-0.786, 3.31, 14.655], [-3.124, 1.082, 14.572], [0.023, -0.176, 14.657], [-2.358, -2.06, 14.661], [-4.374, -2.525, 12.061], [-1.875, -0.361, 12.061], [-4.999, 0.722, 12.061], [-2.499, 2.886, 12.061], [-0.625, 3.247, 9.46], [-3.124, 1.082, 9.46], [0.0, 0.0, 9.46], [-2.499, -2.165, 9.46], [-4.374, -2.525, 6.93], [-1.875, -0.361, 6.93], [-4.999, 0.722, 6.93], [-2.499, 2.886, 6.93]]}}, {"contact_thickness": "5 planes", "contact_strains": [-0.0039, -0.0039], "area_A2": 37.87, "weight": 0.5, "values": {"electron_barrier_eV": 1.576, "hole_barrier_eV": 4.044, "work_function_of_slab_underside_eV": 3.693, "vacuum_level_change_on_adding_sheet_eV": -0.802, "rigid_work_of_separation_J_per_m2": 1.622, "spacing_between_outer_planes_A": 2.262}, "largest_force_eV_per_A": 0.037, "structure_from_learned_potential": {"cell_A": [[-1.25, 6.494, 0.0], [-4.999, -4.329, 0.0], [0.0, 0.0, 28.438]], "symbols": ["B", "N", "B", "N", "B", "N", "B", "N", "B", "N", "B", "N", "B", "N", "Sc", "Sc", "Sc", "Sc", "Sc", "Sc", "Sc", "Sc", "Sc", "Sc", "Sc", "Sc", "Sc", "Sc", "Sc", "Sc", "Sc", "Sc", "Sc", "Sc"], "positions_A": [[-6.248, -2.07, 21.428], [-6.247, -0.627, 21.42], [-7.497, 0.094, 21.425], [-7.497, 1.537, 21.429], [-4.998, 0.096, 21.427], [-4.997, 1.539, 21.429], [-6.248, 2.26, 21.438], [-6.248, 3.703, 21.432], [-2.498, 0.094, 21.426], [-2.498, 1.537, 21.42], [-3.748, 2.26, 21.426], [-3.748, 3.703, 21.419], [-4.998, 4.424, 21.427], [-4.998, 5.867, 21.417], [-0.626, 3.248, 17.282], [-3.124, 1.086, 17.282], [0.0, 0.002, 17.283], [-2.498, -2.162, 17.279], [-4.374, -2.525, 14.812], [-1.875, -0.361, 14.812], [-4.999, 0.722, 14.812], [-2.499, 2.886, 14.812], [-0.625, 3.247, 12.156], [-3.124, 1.082, 12.156], [0.0, 0.0, 12.156], [-2.499, -2.165, 12.156], [-4.374, -2.525, 9.535], [-1.875, -0.361, 9.535], [-4.999, 0.722, 9.535], [-2.499, 2.886, 9.535], [-0.625, 3.247, 7.0], [-3.124, 1.082, 7.0], [0.0, 0.0, 7.0], [-2.499, -2.165, 7.0]]}, "structure_after_dft": {"cell_A": [[-1.25, 6.494, 0.0], [-4.999, -4.329, 0.0], [0.0, 0.0, 28.438]], "symbols": ["B", "N", "B", "N", "B", "N", "B", "N", "B", "N", "B", "N", "B", "N", "Sc", "Sc", "Sc", "Sc", "Sc", "Sc", "Sc", "Sc", "Sc", "Sc", "Sc", "Sc", "Sc", "Sc", "Sc", "Sc", "Sc", "Sc", "Sc", "Sc"], "positions_A": [[-6.864, -1.827, 19.417], [-6.843, -0.364, 19.46], [-8.077, 0.357, 19.736], [-8.088, 1.801, 19.849], [-5.592, 0.392, 19.394], [-5.621, 1.829, 19.582], [-6.843, 2.533, 19.746], [-6.837, 3.962, 19.476], [-3.096, 0.348, 19.736], [-3.098, 1.76, 19.578], [-4.341, 2.524, 19.219], [-4.3, 3.981, 19.577], [-5.559, 4.675, 19.4], [-5.585, 6.136, 19.459], [-0.605, 3.246, 17.218], [-3.278, 1.142, 17.303], [0.154, 0.114, 17.313], [-2.463, -2.338, 17.298], [-4.374, -2.525, 14.713], [-1.875, -0.361, 14.713], [-4.999, 0.722, 14.713], [-2.499, 2.886, 14.713], [-0.625, 3.247, 12.129], [-3.124, 1.082, 12.129], [0.0, 0.0, 12.129], [-2.499, -2.165, 12.129], [-4.374, -2.525, 9.511], [-1.875, -0.361, 9.511], [-4.999, 0.722, 9.511], [-2.499, 2.886, 9.511], [-0.625, 3.247, 6.976], [-3.124, 1.082, 6.976], [0.0, 0.0, 6.976], [-2.499, -2.165, 6.976]]}}], "notes_on_the_results": {"notes": ["in the first cell, the atoms of the sheet's lowest plane lie from 1.93 to 2.57 Å over the contact's top plane, and the barriers are means over places that differ by up to 0.56 eV", "in the first cell, a second start, pressed to 2.2 Å from the contact, found a lower, close minimum, which is the one given", "in the second cell, the atoms of the sheet's lowest plane lie from 1.94 to 2.57 Å over the contact's top plane, and the barriers are means over places that differ by up to 0.56 eV", "in the second cell, a second start, pressed to 2.2 Å from the contact, found a lower, close minimum, which is the one given", "the sheet is chemically bound, by over 1 J/m², so mixed states may lie in its gap, and the barriers only say where the free sheet's edges would lie"]}, "run_times": ["starting structure from the learned potential PET-MAD, 2 runs (30 to 34 atoms): 23 to 25 s each on 16 vCPUs (AMD EPYC).", "r²SCAN+rVV10 relaxation in our DFT code, 5 runs (30 to 34 atoms): 122 to 801 s each on 16 vCPUs (AMD EPYC, Intel Xeon).", "r²SCAN+rVV10 single point in our DFT code, 2 runs (30 to 34 atoms): 60 to 85 s each on 16 vCPUs (AMD EPYC, Intel Xeon).", "r²SCAN+rVV10 single points on the whole and its two parts in our DFT code, 2 runs (30 to 34 atoms): 57 to 88 s each on 16 vCPUs (AMD EPYC)."]}